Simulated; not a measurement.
{"formula": "PdIn5", "space_group": "Pmma", "property": "plasma frequency and Fermi velocity", "method": {"name": "r²SCAN", "program": "The DFT code and BoltzTraP2 26.3.1", "known_error": "In our tests on 28 metals, its plasma frequencies missed the measured ones by 13% in the median and were mostly too high, most of all in the magnets Fe and FeSn, at 1.7 and 2.6 times the measured."}, "notes": ["BoltzTraP2 interpolated the bands from 882 irreducible k-points. The sums over the Fermi surface are at 300 K, without spin–orbit coupling. The plasma frequency is Drude's, unscreened. All electrons are taken to have one mean free path λ, which isn't calculated. Correlations that make electrons heavier are left out."], "structure": {"cell": {"a": 8.787, "b": 4.245, "c": 7.547}, "sites": [["Pd", "2e", 0.25, 0, 0.2024], ["In", "2a", 0, 0, 0], ["In", "2e", 0.25, 0, 0.5704], ["In", "2f", 0.25, 0.5, 0.9026], ["In", "4j", 0.057, 0.5, 0.3143]], "relaxed_in": "r²SCAN", "starting_structure": "a calculated one from the Alexandria database"}, "values": {"plasma_frequency_eV": 5.55, "rms_fermi_velocity_1e5_m_per_s": 8.99, "resistivity_times_mean_free_path_1e-16_ohm_m2": 15.3, "lowest_plasma_frequency_eV": 4.56, "highest_plasma_frequency_eV": 6.34, "resistivity_times_mean_free_path_along_best_axis_1e-16_ohm_m2": 12.4, "resistivity_times_mean_free_path_along_worst_axis_1e-16_ohm_m2": 20.7}, "ground_state": {"method": "r²SCAN", "program": "dft", "energy_above_hull_meV_per_atom": 39, "magnetic_order": "none"}, "notes_on_the_results": {"notes": ["The plasma frequency is 6.34 eV along b, 5.60 along c and 4.56 along a, with a root mean square of 5.55. On their own k-mesh, these sums have 0.34 states per eV and atom at the Fermi level.", "The resistivity times λ is 12.4 × 10⁻¹⁶ Ω m² along b, 14.9 along c and 20.7 along a, with a harmonic mean of 15.3.", "The remaining notes are on the crystal's structure and ground state.", "Another structure of this formula, one built by analogy with a form of PdAuIn₄, in space group P4/mmm, lies 20 meV per atom below the crystal."]}, "run_times": {"this_property": ["r²SCAN single point with band energies, 7 runs (12 atoms, 168 k-points): from 11 s (bands at 60 k-points) to 36 s (bands at 320 k-points) on 16 vCPUs (AMD EPYC), summing to 2.8 min.", "BoltzTraP2, band interpolation and Boltzmann transport, 4 runs (12 atoms): from 11 s (11 bands, 60 irreducible k-points) to 16 s (10 bands, 882 irreducible k-points) on 4 vCPUs (AMD EPYC), summing to 55 s.", "Together these used 48 vCPU-minutes."]}}